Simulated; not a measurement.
{"formula": "BaSrAuZn", "space_group": "Amm2", "property": "electric field gradients and quadrupole couplings", "method": {"name": "r²SCAN", "program": "dft", "known_error": "These runs use's own PAW data, which differ from the ground state's."}, "notes": ["The gradients are for atoms at rest. Vzz is the tensor's principal value of largest size. A coupling is the size of eQVzz/h, for the isotope's tabulated quadrupole moment Q (Stone, IAEA, INDC(NDS)-0833, 2021).", "Spin–orbit coupling is left out, which can move the gradients at and beside Au. In our tests it moved some heavy elements' by next to nothing, and Bi's in Bi₂Se₃ by over half."], "caution": "Some of these results are doubtful; see the notes after them.", "values": {"sites": {"Ba": {"Vzz_1e21_V_per_m2": 3.74, "asymmetry": 0.52, "isotope": "137Ba", "quadrupole_coupling_size_MHz": 21.4, "highest_NQR_line_MHz": 11.2}, "Sr": {"Vzz_1e21_V_per_m2": 3.39, "asymmetry": 0.78, "isotope": "87Sr", "quadrupole_coupling_size_MHz": 25.0, "highest_NQR_line_MHz": 3.95}, "Au": {"Vzz_1e21_V_per_m2": -16.4, "asymmetry": 0.3, "Vzz_axis": "along a", "isotope": "197Au", "quadrupole_coupling_size_MHz": 217, "highest_NQR_line_MHz": 110}, "Zn": {"Vzz_1e21_V_per_m2": 4.75, "asymmetry": 0.06, "isotope": "67Zn", "quadrupole_coupling_size_MHz": 14.0, "highest_NQR_line_MHz": 4.2}}}, "structure": {"cell": {"a": 4.6, "b": 4.697, "c": 12.065}, "sites": [["Ba", "2a", 0, 0, 0], ["Sr", "2b", 0.5, 0, 0.2839], ["Au", "2a", 0, 0, 0.7084], ["Zn", "2b", 0.5, 0, 0.593]], "relaxed_in": "r²SCAN", "starting_structure": "a calculated one from the Alexandria database"}, "ground_state": {"method": "r²SCAN", "program": "dft", "energy_above_hull_meV_per_atom": 23, "magnetic_order": "none"}, "notes_on_the_results": {"notes": ["By Löwdin's projections in the DFT code, Au's d orbitals hold 9.72 electrons, and dxy + dx²−y² − (dxz + dyz)/2 − dz² is 0.00, with z along the axis of Vzz. These counts move charge from anions to cations, so they compare only between sites with like neighbours, and to about 0.03 electron. A positive imbalance makes Vzz more positive, but uneven p orbitals, which aren't counted, often outweigh it.", "The gradient at Au is less sure than the known error says. Those of linear gold(I) were 11 to 38% too small, and those of square-planar gold(III) up to 1.9 mm/s off, most of all where the measured one is near zero.", "At Ba, Sr and Zn, a coarser mesh of k-points may change the gradient by up to a quarter, or by 0.04 × 10²¹ V/m² where it is small."]}, "run_times": {"this_property": ["r²SCAN single point with electric field gradients (4 atoms, 7,800 k-points): 81 s on 16 vCPUs (Intel Xeon).", "r²SCAN single point with electric field gradients on a coarser k-mesh as a check (4 atoms, 3,240 k-points): 90 s on 4 vCPUs (Intel Xeon).", "r²SCAN single point (4 atoms, 1,600 k-points): 38 s on 4 vCPUs (AMD EPYC).", "Together these used 30 vCPU-minutes."]}}